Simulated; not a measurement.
{"formula": "Cs2Cr(SO4)2·6H2O", "space_group": "P2_1/c", "property": "magnetic ground state among collinear orders", "method": {"name": "r²SCAN+U (U = 1 eV on Cr)", "program": "dft", "known_error": "On oxides and halides with a U in our tests, it told rightly whether a magnet has a net moment or is an antiferromagnet in 158 of 184, missed measured ordered moments by 0.3 μB on average, and gave an order to 10 of 11 that really have none. Its competing phases and elements may have used any of our builds. Put on one zero, their energies agreed within 0.13 meV per atom in nine of ten, but about one magnetic run in fifty ended in another state."}, "notes": ["The moments are spins alone, and a site's is that within a sphere whose radius is about 0.4 of its atom's shortest bond.", "In our tests on oxides, the gap in r²SCAN with a U missed measured ones by 0.5 eV on average, and was about as often too wide as too narrow."], "caution": "Some of these results are doubtful; see the notes after them.", "structure": {"cell": {"a": 6.326, "b": 12.876, "c": 9.513, "beta": 105.87}, "sites": [["Cs", "4e", 0.3529, 0.1455, 0.6179], ["Cr", "2a", 0, 0, 0], ["H", "4e", 0.0256, 0.6912, 0.6815], ["H", "4e", 0.0843, 0.6044, 0.7999], ["H", "4e", 0.0869, 0.1264, 0.2271], ["H", "4e", 0.31, 0.6422, 0.5321], ["H", "4e", 0.3196, 0.0966, 0.2006], ["H", "4e", 0.3338, 0.5685, 0.4058], ["S", "4e", 0.265, 0.6432, 0.1194], ["O", "4e", 0.0014, 0.1182, 0.8006], ["O", "4e", 0.0576, 0.6742, 0.1532], ["O", "4e", 0.1624, 0.1092, 0.1526], ["O", "4e", 0.2171, 0.5787, 0.9864], ["O", "4e", 0.2912, 0.5697, 0.498], ["O", "4e", 0.3896, 0.7372, 0.1007], ["O", "4e", 0.4023, 0.5814, 0.2442]], "relaxed_in": "r²SCAN+U (U = 1 eV on Cr)", "starting_structure": "a measured one from the Crystallography Open Database"}, "values": {"magnetic_order": "ferromagnetic", "kind_of_order_is_decided_in_this_method": false, "net_moment_μB_per_formula_unit": 4.0, "magnetisation_T": 0.13, "site_moments_μB": {"Cr": 3.19}}, "ground_state": {"method": "r²SCAN+U", "program": "dft", "energy_above_hull_meV_per_atom": 31}, "notes_on_the_results": {"notes": ["The lowest orders that were compared lie within 1 meV per magnetic atom of each other, so in this method the crystal would order only below about 10 K, if at all, unless other pairs of spins couple more strongly.", "The magnetic order is undecided, since the lowest states are too close to rank with confidence. One of them has opposed spins and no net moment, and the values are for another.", "This is the lowest state found from six collinear starts. With the full k-points, and relaxed only where that promised a gain, the best other state, in which the share of Cr–Cr pairs that are opposed is none at 6.33 Å and all at 8.00 Å, lies within 0.1 meV per Cr of it.", "The electrons with a U may settle in several states, and this is the lowest that a search found in this cell."]}}